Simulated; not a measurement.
{"series": "Ru(C6H6)(tmm)* + O* → Ru(tmm)* + cyclo[CH(O)CHCHCHCHCH]* (tmm is trimethylenemethane, C4H6) (C6H6 is benzene, C6H6) on Ru(0001)", "what_changes": "the layer that covers the face", "about": "These values are gathered from the members' own records, and the series may have further members that aren't given here. A pair of members is compared in the methods that have both. The methods disagree on it if two put it in opposite orders, each by more than any stated margin, and it's otherwise too close to tell if one is within that margin. Signs are counted likewise. A percentage is null where the mean size is within the margin. Agreement between methods doesn't show that they're right.", "quantities": [{"quantity": "the top above the reactants, in eV", "methods_and_checks": ["Plane-wave PAW DFT. rev-vdW-DF2 made the structures and vibrations, from starts that learned potentials proposed, and r²SCAN+rVV10, optB88-vdW and RPBE are single points on those structures. optB88-vdW is close kin to rev-vdW-DF2, so their agreement shows little. RPBE has no dispersion, so it binds large fragments too weakly, to the slab and to each other. A star marks what is adsorbed. Energies are electronic, with no zero-point energy unless they say so. PET-MAD ran with D3 dispersion. A covered cell keeps its whole layer, and no barrier to getting through that is counted. Against 15 barriers of small molecules on Ru, Rh, Ir and NiAl, derived from measurements (three are those of functionals that match molecular beams, one of them RPBE), the mean absolute error was 0.41 eV (46% of the mean size) in rev-vdW-DF2, 0.50 (55%) in r²SCAN+rVV10, 0.35 (39%) in optB88-vdW and 0.16 (18%) in RPBE. On average rev-vdW-DF2 put the 7 from the gas 0.56 eV (77%) too low, the 5 splittings on the surface 0.29 eV (31%) too low and the 3 recombinations 0.28 eV (22%) too high. In rev-vdW-DF2, 29 differences between them of over 0.2 eV (0.87 on average) were 58% off, and 86% had the right sign. So rev-vdW-DF2 missed our pass mark (0.2 eV and 25%, with differences under 50% off and 85% right in sign). RPBE met it. Trends between faces are barely tested. No measured case had a halogen, a precursor or a large ligand, or was on Mo or a silicide. That check is of clean faces. Among spectators only two values were checked, water's binding among O on Ru and CO's barrier to burning among O on Rh (with 0.44 of a layer, against the measured 0.5), and the mean absolute error was 0.18 eV (20% of the mean size) in rev-vdW-DF2, 0.33 (37%) in r²SCAN+rVV10, 0.18 (21%) in optB88-vdW and 0.27 (30%) in RPBE. These are too few for a pass."], "members": [{"member": "none", "note": "On the lowest proposed path DFT couldn't converge this step's saddle, so the barrier is only an estimate, which may be too high or too low.", "r²SCAN+rVV10": 1.46, "optB88-vdW": 1.39, "RPBE": 1.28}, {"member": "O*, 16 in the cell, or 10.1 a nm²", "note": "On the lowest proposed path DFT couldn't converge this step's saddle, so the barrier is only an estimate, which may be too high or too low.", "rev-vdW-DF2": 1.97, "r²SCAN+rVV10": 2.16, "optB88-vdW": 1.78, "RPBE": 0.94}]}]}